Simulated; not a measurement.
{"formula": "LiMo4O6(PO4)4", "space_group": "P-1", "property": "magnetic ground state among collinear orders", "method": {"name": "r²SCAN+U (U = 2.7 eV on Mo)", "program": "dft", "known_error": "On oxides and halides with a U in our tests, it told rightly whether a magnet has a net moment or is an antiferromagnet in 158 of 184, missed measured ordered moments by 0.3 μB on average, and gave an order to 10 of 11 that really have none. Its competing phases and elements may have used any of our builds. Put on one zero, their energies agreed within 0.13 meV per atom in nine of ten, but about one magnetic run in fifty ended in another state."}, "notes": ["The moments are spins alone, and a site's is that within a sphere whose radius is about 0.4 of its atom's shortest bond. That holds only a third to three quarters of a 4d or 5d ion's spin.", "A label such as Mo4 counts that element's sites, in the structure's order.", "The gap in r²SCAN+U may be too narrow, but a U on Mo or W can also open a gap in a crystal that is really a metal.", "A U can give moments to a compound with one d electron that really has none, as it does the metal SrVO₃, and VO₂, whose ions really pair.", "With a U, an order of the d orbitals can distort a crystal far more than it really does."], "caution": "Some of these results are doubtful; see the notes after them.", "values": {"magnetic_order": "antiferromagnetic", "kind_of_order_is_decided_in_this_method": false, "net_moment_μB_per_formula_unit": 0.0, "site_moments_μB": {"Mo4": [0.41, -0.41], "O19": [0.11, -0.11]}, "list_of_orders_from_another_structure_or_filling": [{"order": "parallel spins", "energy_meV_per_magnetic_atom": 0}, {"order": "spins opposed in none of the Mo–Mo pairs at 5.20 Å, none at 5.24 Å, none at 5.92 Å, all at 6.83 Å and all at 6.86 Å", "energy_meV_per_magnetic_atom": 0.0}, {"order": "spins opposed in none of the Mo–Mo pairs at 5.20 Å, none at 5.24 Å, all at 5.92 Å, all at 6.83 Å and all at 6.86 Å", "energy_meV_per_magnetic_atom": 0.1}, {"order": "spins opposed in none of the Mo–Mo pairs at 5.20 Å, none at 5.24 Å, all at 5.92 Å, none at 6.83 Å and none at 6.86 Å", "energy_meV_per_magnetic_atom": 0.1}, {"order": "spins opposed in all of the Mo–Mo pairs at 5.20 Å, none at 5.24 Å, none at 5.92 Å, none at 6.83 Å and all at 6.86 Å", "energy_meV_per_magnetic_atom": 117}]}, "structure": {"cell": {"a": 7.458, "b": 8.959, "c": 12.761, "alpha": 89.65, "beta": 90.02, "gamma": 74.15}, "sites": [["Li", "1a", 0, 0, 0], ["Li", "1b", 0, 0, 0.5], ["Mo", "2i", 0.1071, 0.2942, 0.8726], ["Mo", "2i", 0.1077, 0.2948, 0.3766], ["Mo", "2i", 0.3327, 0.8508, 0.8731], ["Mo", "2i", 0.336, 0.8435, 0.376], ["P", "2i", 0.01, 0.3262, 0.1242], ["P", "2i", 0.0121, 0.3251, 0.6242], ["P", "2i", 0.4222, 0.8851, 0.1254], ["P", "2i", 0.4241, 0.8858, 0.6239], ["O", "2i", 0.0762, 0.8109, 0.3863], ["O", "2i", 0.0906, 0.8074, 0.8848], ["O", "2i", 0.1253, 0.6396, 0.6247], ["O", "2i", 0.1255, 0.6384, 0.1259], ["O", "2i", 0.1346, 0.521, 0.3654], ["O", "2i", 0.1358, 0.2896, 0.2209], ["O", "2i", 0.1357, 0.312, 0.0285], ["O", "2i", 0.1372, 0.0909, 0.8848], ["O", "2i", 0.137, 0.5197, 0.8692], ["O", "2i", 0.1396, 0.3207, 0.5291], ["O", "2i", 0.1408, 0.0926, 0.3881], ["O", "2i", 0.1415, 0.2932, 0.7217], ["O", "2i", 0.2885, 0.8822, 0.5341], ["O", "2i", 0.2942, 0.8898, 0.0288], ["O", "2i", 0.2992, 0.8898, 0.2212], ["O", "2i", 0.3061, 0.8843, 0.7269], ["O", "2i", 0.4063, 0.2486, 0.8777], ["O", "2i", 0.4067, 0.2504, 0.3742], ["O", "2i", 0.4642, 0.6621, 0.3772], ["O", "2i", 0.4677, 0.0428, 0.6234], ["O", "2i", 0.4695, 0.6716, 0.8793], ["O", "2i", 0.4768, 0.0433, 0.121]], "relaxed_in": "r²SCAN+U (U = 2.7 eV on Mo)", "starting_structure": "a calculated one from the Materials Project"}, "ground_state": {"method": "r²SCAN+U", "program": "dft", "energy_above_hull_meV_per_atom": 14}, "notes_on_the_results": {"notes": ["By their coarse meshes of k-points, the list's energies can be several meV off.", "The runs in the list of orders had another structure, spin state or filling of the orbitals than the ground state, so their energies don't measure the coupling of its spins.", "The crystal's relaxation began in space group P-1 with 31 atoms in the primitive cell, and didn't keep that symmetry.", "The magnetic order is undecided, since the lowest states are too close to rank with confidence. One of them has a net moment of 1.0 μB per formula unit, and the values are for another. Spins are parallel out to 5.95 Å, and opposed in all of the Mo4–Mo4 pairs at 6.74 Å and in none at 7.46 Å. The spins form alternating (0 1 −1) layers, 7.1 Å apart.", "This is the lowest state found from 20 collinear starts. The list's distances and energies, per magnetic atom, are from rougher runs with fewer k-points, on the structure to which parallel spins first relaxed. The order that ends lowest has none at 5.24 Å and all at 6.83 Å opposed. With the two compared states relaxed and with the full k-points, this state lies within 0.1 meV per magnetic atom of parallel spins. The gap depends on the order: in r²SCAN+U and on the same k-points, another state, with a net moment of 1.0 μB per formula unit, has a gap that is 0.06 eV narrower. The list leaves out further states, from +6.4 up. The atoms that count as magnetic here are 1/4 of the Mo.", "This order ends lower than any in the list, after a relaxation that shifts atoms by up to 0.08 Å.", "Parallel spins gain 117 meV per magnetic atom when they are relaxed from this order's own structure. The comparison of the orders is with that state.", "The electrons with a U may settle in several states, and this is the lowest that a search found in this cell. The orbitals with a U have less symmetry than the starting structure, and the atoms were free to follow."]}}